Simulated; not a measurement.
{"formula": "C15H16N2", "space_group": "P-1", "property": "electric field gradients and quadrupole couplings", "method": {"name": "r²SCAN+rVV10", "program": "dft", "known_error": "In our tests on 74 crystals, 83 quadrupole couplings of various elements lay typically 10% from the measured ones, and within 25% four times in five, though small ones can be far off."}, "notes": ["The gradients are for atoms at rest. Vzz is the tensor's principal value of largest size. A coupling is the size of eQVzz/h, for the isotope's tabulated quadrupole moment Q (Stone, IAEA, INDC(NDS)-0833, 2021). A site's number counts its element's sites in the structure's order.", "Our tests had no ²H, and no ¹⁴N in a molecule. Where water or a CH₃, NH₃ or NH₄ group turns, a measured coupling is an average, and can be far smaller.", "The remaining notes are on the crystal's structure and ground state.", "In a crystal of molecules, the gap in r²SCAN+rVV10 was typically 35 to 45% narrower than by G₀W₀ in our tests."], "caution": "Some of these results are doubtful; see the notes after them.", "structure": {"cell": {"a": 5.883, "b": 9.888, "c": 10.137, "alpha": 86.43, "beta": 83.13, "gamma": 83.77}, "sites": [["C", "2i", 0.0094, 0.0685, 0.2874], ["C", "2i", 0.0594, 0.2009, 0.9119], ["C", "2i", 0.0859, 0.2487, 0.4712], ["C", "2i", 0.1043, 0.4287, 0.8146], ["C", "2i", 0.1234, 0.808, 0.5141], ["C", "2i", 0.1262, 0.5343, 0.1407], ["C", "2i", 0.1568, 0.8997, 0.6072], ["C", "2i", 0.1739, 0.7627, 0.0479], ["C", "2i", 0.1947, 0.2951, 0.8438], ["C", "2i", 0.2165, 0.1271, 0.2725], ["C", "2i", 0.2477, 0.5285, 0.7355], ["C", "2i", 0.2552, 0.217, 0.3669], ["C", "2i", 0.2639, 0.6279, 0.0738], ["C", "2i", 0.3052, 0.7714, 0.402], ["C", "2i", 0.4605, 0.8283, 0.8906], ["H", "2i", 0.0199, 1.0033, 0.7836], ["H", "2i", 0.1337, 0.0982, 0.9355], ["H", "2i", 0.1189, 0.3172, 0.5447], ["H", "2i", 0.1983, 0.43, 0.1599], ["H", "2i", 0.2451, 0.52, 0.6284], ["H", "2i", 0.2296, 0.7613, 0.3103], ["H", "2i", 0.1814, 0.6331, 0.7574], ["H", "2i", 0.3148, 0.9488, 0.5964], ["H", "2i", 0.4036, 0.6735, 0.4238], ["H", "2i", 0.3749, 0.264, 0.8131], ["H", "2i", 0.3534, 0.0102, 0.1111], ["H", "2i", 0.4181, 0.26, 0.3613], ["H", "2i", 0.4276, 0.5105, 0.7549], ["H", "2i", 0.4275, 0.8479, 0.384], ["H", "2i", 0.4454, 0.5987, 0.045], ["H", "2i", 0.4636, 0.731, 0.8448], ["N", "2i", 0.3117, 0.8628, 0.9901], ["N", "2i", 0.3795, 0.0913, 0.1645]], "relaxed_in": "r²SCAN+rVV10", "starting_structure": "a measured one from the Crystallography Open Database"}, "values": {"sites": {"C1": {"Vzz_1e21_V_per_m2": 2.37, "asymmetry": 0.27}, "C2": {"Vzz_1e21_V_per_m2": 2.59, "asymmetry": 0.18}, "C3": {"Vzz_1e21_V_per_m2": 2.66, "asymmetry": 0.19}, "C4": {"Vzz_1e21_V_per_m2": 2.58, "asymmetry": 0.39}, "C5": {"Vzz_1e21_V_per_m2": 2.56, "asymmetry": 0.35}, "C6": {"Vzz_1e21_V_per_m2": 2.67, "asymmetry": 0.24}, "C7": {"Vzz_1e21_V_per_m2": 2.71, "asymmetry": 0.21}, "C8": {"Vzz_1e21_V_per_m2": -2.59, "asymmetry": 0.66}, "C9": {"Vzz_1e21_V_per_m2": 2.78, "asymmetry": 0.16}, "C10": {"Vzz_1e21_V_per_m2": -2.92, "asymmetry": 0.11}, "C11": {"Vzz_1e21_V_per_m2": 0.56, "asymmetry": 0.73}, "C12": {"Vzz_1e21_V_per_m2": 2.05, "asymmetry": 0.34}, "C13": {"Vzz_1e21_V_per_m2": 2.26, "asymmetry": 0.31}, "C14": {"Vzz_1e21_V_per_m2": 0.57, "asymmetry": 0.87}, "C15": {"Vzz_1e21_V_per_m2": 2.74, "asymmetry": 0.62}, "H1": {"Vzz_1e21_V_per_m2": 2.88, "asymmetry": 0.09, "isotope": "2H", "quadrupole_coupling_size_MHz": 0.199, "highest_NQR_line_MHz": 0.154}, "H2": {"Vzz_1e21_V_per_m2": 2.76, "asymmetry": 0.05, "isotope": "2H", "quadrupole_coupling_size_MHz": 0.191, "highest_NQR_line_MHz": 0.146}, "H3": {"Vzz_1e21_V_per_m2": 2.87, "asymmetry": 0.07, "isotope": "2H", "quadrupole_coupling_size_MHz": 0.198, "highest_NQR_line_MHz": 0.152}, "H4": {"Vzz_1e21_V_per_m2": 2.88, "asymmetry": 0.07, "isotope": "2H", "quadrupole_coupling_size_MHz": 0.199, "highest_NQR_line_MHz": 0.153}, "H5": {"Vzz_1e21_V_per_m2": 2.78, "asymmetry": 0.03, "isotope": "2H", "quadrupole_coupling_size_MHz": 0.192, "highest_NQR_line_MHz": 0.145}, "H6": {"Vzz_1e21_V_per_m2": 2.76, "asymmetry": 0.04, "isotope": "2H", "quadrupole_coupling_size_MHz": 0.191, "highest_NQR_line_MHz": 0.145}, "H7": {"Vzz_1e21_V_per_m2": 2.77, "asymmetry": 0.04, "isotope": "2H", "quadrupole_coupling_size_MHz": 0.192, "highest_NQR_line_MHz": 0.146}, "H8": {"Vzz_1e21_V_per_m2": 2.87, "asymmetry": 0.07, "isotope": "2H", "quadrupole_coupling_size_MHz": 0.199, "highest_NQR_line_MHz": 0.152}, "H9": {"Vzz_1e21_V_per_m2": 2.78, "asymmetry": 0.03, "isotope": "2H", "quadrupole_coupling_size_MHz": 0.192, "highest_NQR_line_MHz": 0.145}, "H10": {"Vzz_1e21_V_per_m2": 2.87, "asymmetry": 0.06, "isotope": "2H", "quadrupole_coupling_size_MHz": 0.199, "highest_NQR_line_MHz": 0.152}, "H11": {"Vzz_1e21_V_per_m2": 2.77, "asymmetry": 0.21, "isotope": "2H", "quadrupole_coupling_size_MHz": 0.192, "highest_NQR_line_MHz": 0.154}, "H12": {"Vzz_1e21_V_per_m2": 2.89, "asymmetry": 0.08, "isotope": "2H", "quadrupole_coupling_size_MHz": 0.2, "highest_NQR_line_MHz": 0.154}, "H13": {"Vzz_1e21_V_per_m2": 2.78, "asymmetry": 0.03, "isotope": "2H", "quadrupole_coupling_size_MHz": 0.192, "highest_NQR_line_MHz": 0.146}, "H14": {"Vzz_1e21_V_per_m2": 2.81, "asymmetry": 0.04, "isotope": "2H", "quadrupole_coupling_size_MHz": 0.194, "highest_NQR_line_MHz": 0.148}, "H15": {"Vzz_1e21_V_per_m2": 2.86, "asymmetry": 0.08, "isotope": "2H", "quadrupole_coupling_size_MHz": 0.198, "highest_NQR_line_MHz": 0.152}, "H16": {"Vzz_1e21_V_per_m2": 2.66, "asymmetry": 0.08, "isotope": "2H", "quadrupole_coupling_size_MHz": 0.184, "highest_NQR_line_MHz": 0.142}, "N1": {"Vzz_1e21_V_per_m2": -5.81, "asymmetry": 0.73, "Vzz_axis": "at 54° to its shortest bond (to C)", "isotope": "14N", "quadrupole_coupling_size_MHz": 2.87, "highest_NQR_line_MHz": 2.68}, "N2": {"Vzz_1e21_V_per_m2": -6.98, "asymmetry": 0.35, "Vzz_axis": "at 85° to the line to its nearest atom, an H", "isotope": "14N", "quadrupole_coupling_size_MHz": 3.45, "highest_NQR_line_MHz": 2.89}}}, "ground_state": {"method": "r²SCAN+rVV10", "program": "dft", "energy_above_hull_meV_per_atom": 139, "magnetic_order": "none"}, "notes_on_the_results": {"notes": ["By Löwdin's projections, N1's p orbital along the axis of Vzz holds 1.54 electrons, and the two across it 1.23 each on average; N2's p orbital along the axis of Vzz holds 1.58 electrons, and the two across it 1.24 each on average. These counts move charge from anions to cations, so they compare only between sites with like neighbours, and to about 0.03 electron. In our tests such counts followed large changes of a gradient, but not always those of about 10%.", "Where the asymmetry is near 1, Vzz's sign and axis say little.", "The remaining notes are on the crystal's structure and ground state.", "Its volume ends 9% smaller than in the measured structure from which it began. The calculation leaves out thermal and zero-point expansion."]}, "run_times": {"this_property": ["r²SCAN+rVV10 single point with electric field gradients (66 atoms, 72 k-points): 20 s on 16 vCPUs (AMD EPYC).", "r²SCAN+rVV10 single point (66 atoms, 72 k-points): 34 s on 16 vCPUs (AMD EPYC).", "Together these used 14 vCPU-minutes."]}}